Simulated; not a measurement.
{"formula": "NbCr2", "space_group": "Fd-3m", "property": "relaxed structure and ground state", "method": {"name": "B3LYP", "program": "dft", "in_general": "The crystal is relaxed with density functional theory in a plane-wave PAW code, using B3LYP, a hybrid functional that was fitted to molecules, with a fifth of exact exchange, with spin. DFT starts from a learned potential's guess (PET-MAD or PET-OMat) where that lies near the starting structure, and from the starting structure too where the guess goes far. A few collinear magnetic orders are tried wherever a moment survives, and the relaxation keeps the starting symmetry unless such an order lowers it. All this is at 0 K, for perfectly ordered crystals, without zero-point energy, spin–orbit coupling, a Hubbard U or long-range dispersion forces. Here r²SCAN relaxes each crystal first and searches its magnetic orders. B3LYP then relaxes it again on a coarser k-mesh, and its energy is corrected to the usual mesh by the change that r²SCAN shows between the two. In HSE06, where we tested it, that leaves an error of about 2 meV per atom in an insulator, and up to 20 in a metal. Where both functionals give a crystal no moments and a gap of over 0.15 eV, and r²SCAN shows that the coarser mesh displaces its structure, that is corrected in the same way."}, "notes": ["B3LYP began from r²SCAN's result, and ran on a coarser k-mesh. Its energy is corrected to the usual mesh by the change that r²SCAN shows between the two, which in a metal leaves it uncertain by 5 to 20 meV per atom."], "values": {"volume_Å3_per_atom": 13.9, "density_g_per_cm3": 7.84, "formation_energy_eV_per_atom": 0.519, "band_gap_eV": 0.0, "magnetic_order": "none"}, "structure": {"origin_choice": 2, "cell": {"a": 6.936}, "sites": [["Nb", "8a", 0.125, 0.125, 0.125], ["Cr", "16d", 0.5, 0.5, 0.5]], "relaxed_in": "B3LYP", "starting_structure": "a measured one from the Crystallography Open Database", "before_relaxation": {"space_group": "Fd-3m", "origin_choice": 2, "cell": {"a": 6.974}, "sites": [["Nb", "8a", 0.125, 0.125, 0.125], ["Cr", "16d", 0.5, 0.5, 0.5]]}}, "measured": ["Measured at an unlisted temperature: a = 6.974 Å (Izvestiya Akademii Nauk SSSR, Neorganicheskie Materialy 1, 2205, 1965; COD 1524739). The relaxed volume is 1.6% smaller."], "notes_on_the_results": {"notes": ["Relaxed NbCr₂: space group Fd-3m, 6 atoms in the primitive cell, 13.90 Å³ per atom, 7.84 g/cm³", "Neighbours: Nb has 12 Cr at 2.88 Å and 4 Nb at 3.00 Å. Cr has 6 Cr at 2.45 Å and 6 Nb at 2.88 Å [icosahedron].", "Formation energy: 0.519 eV per atom, from bcc Nb (space group Im-3m) and antiferromagnetic bcc Cr (space group Im-3m).", "Magnetism: no moments. No lower state with moments came from a search in r²SCAN, or from a start with high spins in B3LYP.", "r²SCAN had relaxed the crystal to 13.77 Å³ per atom.", "Band gap (B3LYP): none, so it is a metal."]}, "run_times": {"this_calculation": ["r²SCAN single point, 21 runs: from 1 s (6 atoms, 5×5×5 k-mesh) to 70 s (12 atoms, 216 k-points, spin-polarised, light settings) on 4 vCPUs, summing to 8.4 min.", "r²SCAN relaxation (6 atoms, 8×8×8 k-mesh, 4 steps): 9 s on 4 vCPUs (AMD EPYC).", "r²SCAN relaxation, 4 runs (12 atoms, spin-polarised): from 43 s (242 k-points, 8 steps) to 91 s (192 k-points, 10 steps) on 16 vCPUs (AMD EPYC), summing to 4.6 min.", "B3LYP single point, 3 runs (6 atoms, 5×5×5 k-mesh): from 26 s to 69 s (spin-polarised) on 16 vCPUs (Intel Xeon), summing to 2.4 min.", "B3LYP relaxation (6 atoms, 5×5×5 k-mesh, 4 steps): 31 s on 16 vCPUs (AMD EPYC).", "Together these used 2.6 vCPU-hours."]}}